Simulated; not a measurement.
{"formula": "Cs3ScV2O8", "space_group": "P-3m1", "property": "refractive index and optical absorption", "method": {"name": "r²SCAN by independent particles, moved to HSE06's gap, without excitons, local fields, phonons or spin–orbit coupling", "program": "dft", "known_error": "In our tests on 54 crystals with direct gaps over 1.2 eV, it missed the refractive index measured below the gap by 3% on average, while Abbe numbers were about a quarter too high, and absorption near the edge was often only half the measured."}, "notes": ["The onsets share the error of HSE06's gap. In our tests on 35 oxides of early transition metals to which it gave over 4 eV, HSE06's gap was always wider than the measured one, mostly an edge of absorption, by 1.0 eV on average.", "The remaining notes are on the crystal's structure and ground state.", "In a chromate or an alkali metal's vanadate, the gap in r²SCAN can be too wide, as four were by 15 to 23% in our tests."], "structure": {"cell": {"a": 5.914, "c": 8.339}, "sites": [["Cs", "1a", 0, 0, 0], ["Cs", "2d", "1/3", "2/3", 0.2577], ["Sc", "1b", 0, 0, 0.5], ["V", "2d", "1/3", "2/3", 0.7058], ["O", "2d", "1/3", "2/3", 0.9055], ["O", "6i", 0.1721, 0.8279, 0.6426]], "relaxed_in": "r²SCAN", "starting_structure": "a calculated one, made by putting other elements into a structure from the Materials Project or the Crystallography Open Database and relaxing it with the learned potential PET-OMat"}, "values": {"refractive_index_at_long_wavelengths": 1.9, "electronic_permittivity": 3.6, "refractive_index_at_589_nm": 1.94, "birefringence_at_long_wavelengths": 0.0, "birefringence_at_589_nm": 0.002, "abbe_number": 28, "onset_of_direct_absorption_at_1_per_μm_eV": 4.84, "onset_above_band_gap_eV": 0.14, "onset_of_direct_absorption_at_10_per_μm_eV": 5.16, "direct_absorption_at_589_nm_per_μm": 0, "efficiency_of_an_ideal_solar_cell_0.5_μm_thick_by_direct_absorption_percent": 0.0}, "ground_state": {"method": "r²SCAN", "program": "dft", "energy_above_hull_meV_per_atom": 0, "magnetic_order": "none"}, "notes_on_the_results": {"notes": ["Every transition is moved up by 1.16 eV, which makes the least direct gap 4.80 eV, as in HSE06. The band gap in HSE06 is 4.70 eV, and without phonons nothing is absorbed between the two.", "The transition across r²SCAN's least direct gap, at Γ, is forbidden or nearly so: its Kane energy 2|p|²/m is under 0.01 eV. The first transition at that point whose mean Kane energy is 1 eV or more lies 0.21 eV higher.", "The polarisations' onsets lie close together: their spread, from where one reaches 1 per μm to where all do, is 0.01 eV.", "Up to 12 eV, the mean ε₂, smoothed by 0.1 eV, has peaks of 4.2 at 5.5 eV, 4.3 at 6.4 eV, 3.0 at 7.8 eV and 5.0 at 9.1 eV."]}, "run_times": {"this_property": ["HSE06 single point with band energies (14 atoms, 36 k-points, bands at 5 k-points): 27 s on 16 vCPUs (Intel Xeon).", "r²SCAN single point with independent-particle optics (14 atoms, 100 k-points, 122 bands, k·p interpolation between the k-points): 53 s on 4 vCPUs (Intel Xeon).", "r²SCAN single point with independent-particle optics (14 atoms, 100 k-points, 1 k-point for the optics, 43 empty bands): 20 s on 4 vCPUs (Intel Xeon).", "Together these used 12 vCPU-minutes."]}}